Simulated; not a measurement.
{"formula": "Ni4Au2Ge7", "space_group": "C2/m", "property": "optical response and colour of a metal", "method": {"name": "r²SCAN", "program": "dft", "known_error": "In our tests on 21 metals, its reflectance near 633 nm missed the measured one by 4 percentage points in the median, but by 19 to 28 in copper, TiN and AuAl₂, and in an earlier test by 38 in VN."}, "notes": ["The spectrum is that of independent particles, without local fields or spin–orbit coupling. The free electrons' damping isn't calculated, but taken as 0.1 eV. The transitions between bands are smeared by 0.1 eV, and their lifetimes, which would smooth peaks and dips, are left out.", "A reflectance is a flat surface's at normal incidence, and the colour is that of its mirror reflection in daylight. They and ε are means over polarisations. The film is free-standing and has that mean ε, and the sunlight is AM1.5G. The sphere is far smaller than the wavelength, and a value for a range is a mean over photon energy.", "The lowest plasmon is taken as the first energy at which ε₁ rises through zero with an ε₂ under 2, or under 5 if that zero is sharp. The strongest peak of energy loss can lie far higher. Over 8 eV ε₁ often grazes zero, so the plasmon can be many eV wide, and another zero could have counted. Its energy hasn't been tested against measurement."], "structure": {"cell": {"a": 13.455, "b": 3.88, "c": 8.333, "beta": 111.16}, "sites": [["Ni", "4i", 0.1582, 0, 0.5934], ["Ni", "4i", 0.4995, 0, 0.1635], ["Au", "4i", 0.3149, 0, 0.8962], ["Ge", "2a", 0, 0, 0], ["Ge", "4i", 0.0025, 0, 0.3379], ["Ge", "4i", 0.335, 0, 0.2226], ["Ge", "4i", 0.3359, 0, 0.5793]], "relaxed_in": "r²SCAN", "starting_structure": "a guess, made by putting other elements into another crystal's structure, and relaxing or resizing it with learned potentials"}, "values": {"unscreened_plasma_energy_of_free_electrons_eV": 4.17, "least_unscreened_plasma_energy_over_polarisations_eV": 2.6, "polarisation_of_plasmon_and_onset": "in the direction in which the crystal conducts best", "lowest_plasmon_eV": 17.06, "interband_onset_eV": null, "reflectance_percent": {"450 nm": 59, "550 nm": 60, "633 nm": 61, "650 nm": 61}, "permittivity_at_633_nm": {"ε1": -2.8, "ε2": 28}, "interband_ε2": {"0.5 eV": 71, "0.75 eV": 55, "1 eV": 44, "1.25 eV": 36, "1.5 eV": 33, "2 eV": 27, "3 eV": 16, "5 eV": 8.9}, "plasmonic_quality_−ε1/ε2_at_633_nm": 0.1, "colour_CIELAB": {"L*": 82, "a*": -1, "b*": 2, "C*": 2}, "sunlight_absorbed_by_an_opaque_piece_percent": 37, "daylight_through_a_10_nm_film_percent": 17, "width_of_hyperbolic_range_eV": 0.0, "absorption_of_a_small_sphere_in_water_um2_per_um3": {"400 to 700 nm": 12, "700 to 1350 nm": 3.8}, "mean_interband_ε2_from_800_to_2500_nm": 46}, "ground_state": {"method": "r²SCAN", "program": "dft", "energy_above_hull_meV_per_atom": 32, "magnetic_order": "none"}, "notes_on_the_results": {"notes": ["The free electrons' plasma energy is 4.17 eV (5.5 along b, 3.8 at 25° from c and 2.6 at 47° from a). The plasmon is given for light polarised in the direction in which the crystal conducts best. With the transitions between bands, the lowest plasmon lies at 17.06 eV, where that polarisation's ε₁ rises through zero and ε₂, with the free electrons' part, is 0.73.", "For light polarised in the direction in which the crystal conducts best, the ε₂ of the transitions between bands is already over 1 at 0.3 eV, the lowest energy that is looked at, so no onset is given. A clear window, in which it stays under 1 just above the plasmon, is looked for only where the plasmon lies under 5 eV.", "At 633 nm, by axis, ε is −6.2 + 28i along b, −4.8 + 28i at 23° from c and 2.6 + 27i at 45° from a. Depending on the polarisation, the reflectance runs from 57 to 63%, a contrast of 6 points.", "The absorption of a small sphere of it in water has no strong, clear peak between 0.5 and 5 eV, but rises to 60 μm² per μm³ by 5 eV. The sphere's plasmon needs ε₁ near −3.5 and a small ε₂.", "From 0.37 eV to 2.68 eV, ε₁ is negative for one polarisation and positive for another. But to count as hyperbolic it has to be larger in size than ε₂ in both, and no such range is 0.05 eV wide. Within that stretch it comes nearest at 1.07 eV, where ε is −17 + 36i along b and 16 + 37i at 46° from c."]}, "run_times": {"this_property": ["r²SCAN single point with independent-particle optics (13 atoms, 384 k-points, 188 bands, k·p interpolation between the k-points): 96 s on 16 vCPUs (AMD EPYC)."]}}